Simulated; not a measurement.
{"formula": "Y3Mg3Ag2Au", "space_group": "P-62m", "property": "orbital make-up of the electronic states", "method": {"name": "r²SCAN, with Löwdin's projections of the states", "program": "our DFT code", "known_error": "In our tests on 61 crystals, our DFT code and VASP agreed within 0.05 eV on a centre and 1 point on a share nine times in ten, but another choice of orbitals often changes a share by 10 to 60% of itself, and typically moves a centre by 0.1 eV, or by 0.3 for an early metal's d and 0.7 for a metal's p."}, "notes": ["Our DFT code projects the states on free atoms' orbitals, made orthogonal by Löwdin's method, and our own script averages over energy, so counts and shares are approximate.", "A shell's centre is the mean energy of the middle 80% of its filled states, over all its element's atoms, and its marks are the means around their 10% and 90% points. Its count includes its share of the bonds, so a formally empty shell has one too.", "Energies are from the Fermi level, and states are counted down to −12 eV, or −17 for Y 4d. A shell may have gaps between its marks, so its centre is a mean and needn't be a level. Weight in a distant band can pull a mark far out, and the centre too.", "Densities of states are of both spins, and are converged to about 5%, except beside narrow peaks and in dips. Those at the Fermi level are averaged over about 0.1 eV, so beside a steep edge they take in its tail.", "The rest of the states lies in shells that aren't named, such as most elements' outer s, or in no orbital, as between the atoms. Most metals' empty p shells aren't projected on, so their neighbours' counts and shares take in part of that weight.", "The d shell of Y is wide enough to take in part of the neighbours' states, so its weight in the filled states and at the Fermi level can be too high.", "These states are calculated without spin–orbit coupling, which would split Au 5d."], "structure": {"cell": {"a": 7.569, "c": 4.215}, "sites": [["Y", "3f", 0.4083, 0, 0], ["Mg", "3g", 0.7578, 0, 0.5], ["Ag", "2d", "1/3", "2/3", 0.5], ["Au", "1a", 0, 0, 0]], "relaxed_in": "r²SCAN", "starting_structure": "a calculated one from the Open Quantum Materials Database"}, "values": {"filled_shells": {"Y 4d": {"electrons_per_atom": 2.3, "centre_eV": -1.65, "lower_mark_eV": -5.0, "upper_mark_eV": -0.1}, "Ag 4d": {"electrons_per_atom": 9.7, "centre_eV": -5.31, "lower_mark_eV": -5.5, "upper_mark_eV": -5.1}, "Au 5d": {"electrons_per_atom": 9.7, "centre_eV": -5.18, "lower_mark_eV": -5.6, "upper_mark_eV": -4.8}}, "states_at_the_fermi_level_per_eV_per_atom": 0.82, "mean_states_per_eV_per_atom_in_ranges_from_the_fermi_level": {"−1.5 to 0 eV": 0.53, "−0.3 to 0 eV": 0.88, "0 to 0.3 eV": 0.8, "0 to 1.5 eV": 0.64}, "shares_at_the_fermi_level_percent": {"Y 4d": 59, "Ag 4d": 2, "Au 5d": 1, "the rest": 38}, "states_at_the_fermi_level_per_eV_per_atom_of_its_element": {"Y 4d": 1.46, "Ag 4d": 0.059, "Au 5d": 0.066}}, "ground_state": {"method": "r²SCAN", "program": "our DFT code", "energy_above_hull_meV_per_atom": 11, "magnetic_order": "none"}, "notes_on_the_results": {"notes": ["Within 1.5 eV of the Fermi level the density of states, per eV and atom and averaged over about 0.1 eV, is highest (0.98) at the upper end of that range. Within 1.5 eV of the Fermi level it is lowest (0.26) at −1.30 eV."]}, "run_times": {"this_property": ["Our DFT code, r²SCAN single point with density of states (9 atoms, 324 k-points, 1,600-point k-mesh for the density of states): 24 s on 16 vCPUs (AMD EPYC)."]}}